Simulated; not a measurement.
{"formula": "NaI", "space_group": "Fm-3m", "property": "the electronic and static permittivities, Born charges and optical vibrations at Γ", "method": {"name": "the dielectric response, starting from the crystal as relaxed in BLYP", "program": "our DFT code", "run_in": "BLYP", "as_run": ["Our DFT code calculated the response to a field and the vibrations at Γ by perturbation theory in BLYP, for the relaxed crystal."], "by_quantity": ["birefringence: BLYP, of the electrons alone, at long wavelengths; in size", "refractive index: BLYP, of the electrons alone, at long wavelengths"], "in_general": "Perturbation theory gives the electronic permittivity and, except in most magnets, the Born charges. Where it can't take the ground state's functional, another stands in. Harmonic vibrations give the ions' part. Against measurements, r²SCAN's electronic permittivity was typically 5% off (HSE06's 2%), at worst 31% high or 66% low, and the top frequency 3%. Across 120 crystals, r²SCAN's static permittivity was typically 4% off below 20, and 21% above. Our DFT code gives the electrons' response and force constants. A repeat uses VASP. Our own scripts take slopes where runs give only forces or Berry phases, impose symmetry and sum rules, find the modes, and apply Gonze and Lee's formulas."}, "notes": ["Our DFT code calculated the response to a field and the vibrations at Γ by perturbation theory in BLYP, for the relaxed crystal."], "structure": {"cell": {"a": 6.663}, "sites": [["Na", "4a", 0, 0, 0], ["I", "4b", 0.5, 0.5, 0.5]], "relaxed_in": "BLYP", "starting_structure": "a measured one from the Crystallography Open Database"}, "values": {"electronic_permittivity": 3.16, "static_permittivity": 10.8, "refractive_index": 1.778, "birefringence": 0, "lowest_optical_vibration_at_Γ_in_cm⁻¹": 82, "highest_vibration_at_Γ_without_the_longitudinal_shift_in_cm⁻¹": 82, "highest_vibration_at_Γ_with_the_longitudinal_shift_in_cm⁻¹": 152}, "notes_on_the_results": {"notes": ["Electronic permittivity ε∞, with the ions held: 3.16. Well below the gap and above the vibrations, the mean gives a refractive index of 1.778.", "Born charges in e, as means over directions: Na +1.23, I −1.23.", "Static permittivity, with the ions free and the cell held: 10.8. The ions' part comes from the vibration at 82 cm⁻¹, whose kinetic energy is 85% Na and 15% I.", "Optical vibrations at Γ, without the longitudinal shift, in cm⁻¹: 82* (×3). Those marked * are infrared-active. With the field that a long polar wave brings, the highest frequency in any direction is 152 cm⁻¹."]}, "run_times": {"this_calculation": ["Our DFT code, BLYP DFPT Γ-point phonons, permittivity and Born charges with their ground state (2 atoms, 5×5×5 k-mesh, 6×6×6 k-mesh for the field's response in a reduced basis): 12 s on 4 vCPUs (Intel Xeon)."]}}